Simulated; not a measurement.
{"formula": "Co3SnB", "space_group": "Pm-3m", "property": "plasma frequency and Fermi velocity", "method": {"name": "r²SCAN", "program": "The DFT code and BoltzTraP2 26.3.1", "known_error": "In our tests on 28 metals, its plasma frequencies missed the measured ones by 13% in the median and were mostly too high, most of all in the magnets Fe and FeSn, at 1.7 and 2.6 times the measured."}, "notes": ["BoltzTraP2 interpolated the bands from 140 irreducible k-points. The sums over the Fermi surface are at 300 K, without spin–orbit coupling. The plasma frequency is Drude's, unscreened. All electrons are taken to have one mean free path λ, which isn't calculated. Correlations that make electrons heavier are left out.", "These are the figures of the magnetic order that is given, and can change much with that order.", "The remaining notes are on the crystal's structure and ground state.", "r²SCAN puts the magnetic metals Cr, Fe and Co too low in energy beside many of their compounds, so one that has been made can seem unstable, most of all where that element is among its competing phases. r²SCAN puts grey tin, the reference for Sn, about 0.1 eV per atom too far below white tin, the metal (against the real difference in Mehl et al., arXiv:2010.07168). So a metal's formation energy can be about 0.1 eV too high for each Sn atom, as our fit to measured intermetallics also finds, with a wide scatter. That changes its energy above the hull only where elemental Sn is a competing phase.", "r²SCAN can give a metal moments that are too large, or that the real one lacks, and can choose the wrong order."], "values": {"plasma_frequency_eV": 4.29, "rms_fermi_velocity_1e5_m_per_s": 4.57, "resistivity_times_mean_free_path_1e-16_ohm_m2": 13.4, "spin_polarisation_of_current_percent": 64}, "structure": {"cell": {"a": 3.857}, "sites": [["Co", "3c", 0, 0.5, 0.5], ["Sn", "1a", 0, 0, 0], ["B", "1b", 0.5, 0.5, 0.5]], "relaxed_in": "r²SCAN", "starting_structure": "a calculated one from the Alexandria database"}, "ground_state": {"method": "r²SCAN", "program": "dft", "energy_above_hull_meV_per_atom": 136, "magnetic_order": "ferromagnetic"}, "notes_on_the_results": {"notes": ["The mean plasma frequency is 3.88 eV for the majority spin and 1.83 eV for the minority spin, which add in squares. In these sums the two spins have 0.17 and 0.22 states per eV and atom, with root-mean-square velocities of 6.27 and 2.59 × 10⁵ m/s. With one relaxation time, the current's spin polarisation is 64%, in favour of the majority spin."]}, "run_times": {"this_property": ["r²SCAN single point with band energies, 3 runs (5 atoms, 1,458 k-points, spin-polarised): from 13 s (bands at 60 k-points) to 20 s (bands at 320 k-points) on 4 vCPUs (AMD EPYC), summing to 49 s.", "BoltzTraP2, band interpolation and Boltzmann transport, 2 runs (5 atoms, 4 bands): 7 s (60 irreducible k-points) and 7 s (140 irreducible k-points) on 4 vCPUs (AMD EPYC).", "Together these used 4.2 vCPU-minutes."]}}